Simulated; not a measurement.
{"formula": "GaAl3N4", "space_group": "P-43m", "property": "Seebeck coefficient against doping and temperature", "of": {"carriers": "electrons"}, "method": {"name": "Boltzmann equation at a constant relaxation time, on r²SCAN's bands with spin–orbit coupling", "program": "The DFT code and BoltzTraP2 26.3.1"}, "notes": ["BoltzTraP2 interpolated the bands from 222 k-points that symmetry leaves distinct, and misses further points near the edges by about 1 meV.", "Each mass is that of one parabolic band with as many electrons and the same conductivity or Seebeck coefficient.", "While one sign of carrier conducts, the coefficient depends on how the relaxation time changes with energy, and not on its length. The second set of values has scattering in proportion to the density of states, which in doped crystals missed measurements by more, nearly always falling short, and sometimes had the wrong sign.", "The highest power factor is sought among the dopings of 10¹⁷ to 10²¹ per cm³ that give the coefficient the carriers' own sign, and leave the Fermi level within 0.5 eV of the gap.", "Doping only moves the Fermi level in the static crystal's bands, which is crude at 10²¹ per cm³. Phonon drag and polarons are left out, and whether the crystal can be so doped or so heated isn't calculated.", "The remaining notes are on the crystal's structure and ground state.", "The gap in r²SCAN is typically 20 to 30% too narrow, by our tests."], "caution": "Some of these results are doubtful; see the notes after them.", "structure": {"cell": {"a": 4.401}, "sites": [["Ga", "1a", 0, 0, 0], ["Al", "3c", 0, 0.5, 0.5], ["N", "4e", 0.2555, 0.2555, 0.2555]], "relaxed_in": "r²SCAN", "starting_structure": "a calculated one from the Open Quantum Materials Database"}, "values": {"net_doping_per_cm3": [1e+18, 1e+19, 1e+20, 1e+21], "seebeck_coefficient_microvolt_per_K": {"300 K": [-494, -297, -120, -29], "600 K": [-581, -383, -194, -58], "900 K": [-633, -435, -242, -84]}, "seebeck_coefficient_with_scattering_by_density_of_states_microvolt_per_K": {"300 K": [-445, -253, -88, -17], "600 K": [-534, -337, -152, -34], "900 K": [-584, -387, -196, -53]}, "conductivity_over_relaxation_time_1e18_per_ohm_m_s": {"300 K": [0.062, 0.63, 6.6, 67], "600 K": [0.065, 0.66, 6.7, 66], "900 K": [0.066, 0.66, 6.7, 66]}, "fermi_level_above_the_conduction_band_bottom_eV": {"300 K": [-0.08, -0.01, 0.08, 0.38], "600 K": [-0.21, -0.09, 0.05, 0.37], "900 K": [-0.37, -0.19, 0.01, 0.36]}, "conductivity_mass_in_electron_masses": {"300 K": [0.46, 0.45, 0.43, 0.42], "600 K": [0.43, 0.43, 0.42, 0.43], "900 K": [0.42, 0.42, 0.42, 0.43]}, "seebeck_mass_in_electron_masses": {"300 K": [1.0, 1.0, 0.97, 0.98], "600 K": [0.98, 0.98, 0.98, 0.98], "900 K": [0.98, 0.98, 0.98, 0.98]}, "highest_power_factor_over_relaxation_time_1e10_W_per_m_K2_s": {"300 K": 9.6, "600 K": 28, "900 K": 51}, "doping_at_that_power_factor_per_cm3": {"300 K": 1e+20, "600 K": 3e+20, "900 K": 4e+20}, "seebeck_coefficient_at_that_power_factor_microvolt_per_K": {"300 K": -123, "600 K": -126, "900 K": -133}, "gap_of_these_bands_eV": 3.99}, "ground_state": {"method": "r²SCAN", "program": "dft", "energy_above_hull_meV_per_atom": 20, "magnetic_order": "none"}, "notes_on_the_results": {"notes": ["The bands have a gap of 3.99 eV, against a gap of 4.00 eV without spin–orbit coupling.", "Within 0.3 eV of their bottom, the conduction bands have minima at Γ (one valley, shared by 3 bands) and at Γ (one valley, 0.09 eV higher).", "The remaining notes are on the crystal's structure and ground state.", "Another structure of this formula, one from Alexandria in space group Pmn2_1, lies 18 meV per atom below the crystal."], "on_the_method": {"known_error": "In our only tests with gaps over 1 eV in r²SCAN, on three oxides and TiCoSb, whose gaps reach 2.2 eV, it fell short of all 14 measured coefficients, typically by a third."}}, "run_times": {"this_property": ["r²SCAN+SOC single point with band energies (8 atoms, 5×5×5 k-mesh, bands at 28 k-points): 13 s on 4 vCPUs (AMD EPYC).", "r²SCAN+SOC single point with band energies, 2 runs (8 atoms, 5×5×5 k-mesh): 13 s (bands at 93 k-points) and 13 s (bands at 125 k-points) on 16 vCPUs (AMD EPYC).", "BoltzTraP2, band interpolation and Boltzmann transport (8 atoms, 24 bands, 222 irreducible k-points): 9 s on 4 vCPUs (AMD EPYC).", "BoltzTraP2, band interpolation and search for valleys (8 atoms, 24 bands, 222 irreducible k-points): 3 s on 4 vCPUs (AMD EPYC).", "Together these used 8.6 vCPU-minutes."]}}